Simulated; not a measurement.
{"material": "KNbO₃/Sr₀.₅Ca₀.₅SnO₃ on BaGeO₃(001)", "family": "junctions of perovskite oxides", "design": {"substrate": "BaGeO3", "face": "001", "first": "KNbO3", "second": "Sr0.5Ca0.5SnO3"}, "junction": "KNbO₃/Sr₀.₅Ca₀.₅SnO₃ on BaGeO₃(001)", "structure": "perovskite", "substrate": "BaGeO₃", "face": "(001)", "method": {"program": "dft", "version": "0.2.0 for most permittivities and relaxations of superlattices", "settings": "PAW at 520 eV. Each layer is relaxed in r²SCAN as a strained bulk crystal. Its band edges are those of a dielectric-dependent hybrid, which is PBE0 with its share of exact exchange set once to the inverse of the layer's electronic permittivity in r²SCAN. r²SCAN adds the shifts from a finer k-mesh and from spin–orbit coupling. The potentials at the atoms of an r²SCAN superlattice line up the two layers, whose middles are held while the interfaces relax, and the barriers are the mean of its two interfaces'."}, "check_against_measurements": {"summary": "The barrier for holes was compared with five measured junctions (Schafranek et al., 2011; Treske et al., 2015; Baniecki et al., 2017; Kim et al., 2019; Hoffmann et al., 2026), which are too few for a verdict. Two of the five are photoemission values that their authors think 0.3 and 0.4 eV too small, and two more junctions were left out since laboratories disagree. Its mean error was 0.58 eV in a value, more than the measured values' mean size of 0.34 eV, and 0.43 eV in a change between two junctions, which beats predicting no change (0.73 eV) only through one of the five. Two barriers calculated as 1.1 eV were measured as 0.16 and 0.30 eV, and one calculated as −0.54 eV as 0.15 eV. HSE06, which hadn't been chosen beforehand, did better on the same five, with 0.37 eV in a value and 0.16 eV in a change. The barrier for electrons did worse than predicting no change, with a mean error of 1.2 eV on six junctions, whose values were derived from valence offsets and gaps, or from tunnelling fits that their authors call underestimates (Kim et al., 2017 and 2019; Cho et al., 2021). Alloys and the gaps are unchecked.", "properties": {"barrier for holes": {"bar": "missed, with too few cases, an error in a change of 0.43 eV, against a bar of 0.35 and 0.73 for predicting no change, and an error in a value of 0.58 eV, against a bar of 0.17", "least_change_taken_as_resolved": "0.75 eV"}}, "failed": {"barrier for electrons": "an error in a change of 0.83 eV, against a bar of 0.13 and 0.27 for predicting no change"}}, "warnings": "An alloy is one small ordered cell, the interfaces are undoped, and the atoms don't vibrate. Whether a layer could be grown, or would relax its strain, separate or take another structure, is untested. Each bulk layer keeps a centre of inversion, so a ferroelectric is calculated unpolarised. The superlattice's free planes can polarise. In five junctions with a titanate, barring their moves in the plane changed the r²SCAN line-up by up to 0.05 eV. Relaxed in the DFT code's r²SCAN, eleven alloys' lattice constants lay from 0.1% below to 0.8% above the interpolated ones, so an alloy's strains can be out by that much. Two B cations in equal amounts are in rock-salt order, whose gap may be far from a random alloy's. The layers share an AO plane at one interface and a BO₂ plane at the other, and the barriers are the mean of the two. Those planes leave no charge even where the cations' valences differ, so any electron gas is left out.", "definitions": "The barrier for electrons is the second layer's conduction edge less the first's, and that for holes is the first's valence edge less the second's. Of the four methods, the last is the result, and the only one that the check against measurements speaks of. The substrate only sets the lattice in the plane. Strain is positive under tension, against a lattice that in an alloy is interpolated linearly between calculated ones.", "barriers_from_the_first_layer_into_the_second_eV": {"r²SCAN": {"electrons": 1.186, "holes": 0.033}, "HSE06": {"electrons": 1.134, "holes": 0.144}, "dielectric-dependent hybrid": {"electrons": 1.319, "holes": 0.622}, "that hybrid with spin–orbit coupling": {"electrons": 1.361, "holes": 0.629}}, "calculated_alignment": "straddling (type I)", "layers": [{"material": "KNbO₃", "is_an_ordered_model_of_an_alloy": false, "strains_along_the_cell_vectors_in_the_plane_percent": [-1.96, -1.96], "principal_strains_in_the_plane_percent": [-1.96, -1.96], "strain_along_the_growth_percent": 0.78, "mean_bonds_A": {"Nb–O": 1.977}, "mean_B_O_B_angles_degrees": {"in the plane": 179.8, "across the plane": 179.9}, "electronic_permittivity_r2scan": 5.64, "share_of_exact_exchange": 0.177, "orbitals_of_the_edges_r2scan": {"valence": {"O 2p": 0.999}, "conduction": {"Nb 4d": 1.0}}, "gap_eV": {"r²SCAN": 1.996, "HSE06": 2.886, "dielectric-dependent hybrid": 3.013, "that hybrid with spin–orbit coupling": 2.968}, "structure_before_relaxing_A": {"symbols": ["O", "O", "O", "O", "O", "O", "O", "O", "O", "O", "O", "O", "Nb", "Nb", "Nb", "Nb", "K", "K", "K", "K"], "cell": [[5.541, 0.0, 0.0], [0.0, 5.541, 0.0], [0.0, 0.0, 8.087678]], "positions": [[1.246725, 1.523775, -0.202221], [4.017225, 1.246725, 0.202221], [1.523775, 4.294275, -0.202221], [4.294275, 4.017225, 0.202221], [0.277011, 0.0, 2.02192], [2.493489, 2.7705, 2.02192], [1.246725, 1.523775, 4.24606], [4.017225, 1.246725, 3.841619], [1.523775, 4.294275, 4.24606], [4.294275, 4.017225, 3.841619], [-0.277011, 0.0, 6.065759], [3.047511, 2.7705, 6.065759], [0.0, 0.0, 0.0], [2.7705, 2.7705, 0.0], [0.0, 0.0, 4.043839], [2.7705, 2.7705, 4.043839], [2.7705, 0.0, 2.02192], [0.0, 2.7705, 2.02192], [2.7705, 0.0, 6.065759], [0.0, 2.7705, 6.065759]]}, "structure_after_relaxing_A": {"symbols": ["O", "O", "O", "O", "O", "O", "O", "O", "O", "O", "O", "O", "Nb", "Nb", "Nb", "Nb", "K", "K", "K", "K"], "cell": [[5.541, 0.0, 0.0], [0.0, 5.541, 0.0], [0.0, 0.0, 8.054618]], "positions": [[1.383275, 1.387218, 8.053655], [4.153775, 1.383282, 0.000963], [1.387225, 4.157718, 8.053655], [4.157725, 4.153782, 0.000963], [0.001009, 0.000218, 2.013654], [2.769491, 2.770718, 2.013654], [1.383275, 1.387218, 4.028272], [4.153775, 1.383282, 4.026346], [1.387225, 4.157718, 4.028272], [4.157725, 4.153782, 4.026346], [5.539991, -0.000218, 6.040963], [2.771509, 2.770282, 6.040963], [0.0, 0.0, 0.0], [2.7705, 2.7705, 0.0], [0.0, 0.0, 4.027309], [2.7705, 2.7705, 4.027309], [2.770482, 5.2e-05, 2.013654], [1.8e-05, 2.770552, 2.013654], [2.770518, -5.2e-05, 6.040963], [-1.8e-05, 2.770448, 6.040963]]}}, {"material": "Sr₀.₅Ca₀.₅SnO₃", "is_an_ordered_model_of_an_alloy": true, "strains_along_the_cell_vectors_in_the_plane_percent": [-2.07, -2.07], "principal_strains_in_the_plane_percent": [-2.07, -2.07], "strain_along_the_growth_percent": 1.97, "mean_bonds_A": {"Sn–O": 2.049}, "mean_B_O_B_angles_degrees": {"in the plane": 150.0, "across the plane": 155.2}, "electronic_permittivity_r2scan": 3.91, "share_of_exact_exchange": 0.256, "orbitals_of_the_edges_r2scan": {"valence": {"O 2p": 0.991}, "conduction": {"O 2s": 0.252, "O 2p": 0.202, "Sn 5s": 0.419, "Sr 5s": 0.06, "Ca 4s": 0.059}}, "gap_eV": {"r²SCAN": 3.214, "HSE06": 4.164, "dielectric-dependent hybrid": 4.954, "that hybrid with spin–orbit coupling": 4.958}, "structure_before_relaxing_A": {"symbols": ["O", "O", "O", "O", "O", "O", "O", "O", "O", "O", "O", "O", "Sn", "Sn", "Sn", "Sn", "Sr", "Ca", "Sr", "Ca"], "cell": [[5.541, 0.0, 0.0], [0.0, 5.541, 0.0], [0.0, 0.0, 8.101942]], "positions": [[1.246725, 1.523775, -0.202564], [4.017225, 1.246725, 0.202564], [1.523775, 4.294275, -0.202564], [4.294275, 4.017225, 0.202564], [0.277029, 0.0, 2.025486], [2.493471, 2.7705, 2.025486], [1.246725, 1.523775, 4.253535], [4.017225, 1.246725, 3.848407], [1.523775, 4.294275, 4.253535], [4.294275, 4.017225, 3.848407], [-0.277029, 0.0, 6.076457], [3.047529, 2.7705, 6.076457], [0.0, 0.0, 0.0], [2.7705, 2.7705, 0.0], [0.0, 0.0, 4.050971], [2.7705, 2.7705, 4.050971], [2.7705, 0.0, 2.025486], [0.0, 2.7705, 2.025486], [2.7705, 0.0, 6.076457], [0.0, 2.7705, 6.076457]]}, "structure_after_relaxing_A": {"symbols": ["O", "O", "O", "O", "O", "O", "O", "O", "O", "O", "O", "O", "Sn", "Sn", "Sn", "Sn", "Sr", "Ca", "Sr", "Ca"], "cell": [[5.541, 0.0, 0.0], [0.0, 5.541, 0.0], [0.0, 0.0, 8.158979]], "positions": [[1.088717, 1.67917, 7.753096], [3.872427, 1.106999, 0.246979], [1.668573, 4.434001, 7.912], [4.452283, 3.86183, 0.405883], [0.356961, 0.229489, 2.039745], [2.29838, 2.774, 2.039745], [1.088717, 1.67917, 4.485372], [3.872427, 1.106999, 3.83251], [1.668573, 4.434001, 4.326468], [4.452283, 3.86183, 3.673607], [5.184039, -0.229489, 6.119234], [3.24262, 2.767, 6.119234], [0.0, -0.0, 0.0], [2.7705, 2.7705, 0.0], [0.0, -0.0, 4.079489], [2.7705, 2.7705, 4.079489], [2.812123, -0.194048, 2.039745], [-0.024177, 2.563885, 2.039745], [2.728877, 0.194048, 6.119234], [0.024177, 2.977115, 6.119234]]}}], "superlattice": {"thicknesses_A": {"KNbO₃": 22.2, "Sr₀.₅Ca₀.₅SnO₃": 26.5}, "atoms_held": [1, 3, 6, 8, 11, 14, 17, 20, 23, 26, 29, 31, 34, 36, 39, 42, 45, 48, 51, 53, 56, 59, 63, 66, 70, 73, 76, 79, 82, 85, 89, 92, 95, 98, 102, 105, 108, 111, 115, 118], "structure_before_relaxing_A": {"symbols": ["O", "O", "O", "O", "O", "O", "O", "O", "O", "O", "O", "O", "O", "O", "O", "O", "O", "O", "O", "O", "O", "O", "O", "O", "O", "O", "O", "O", "O", "O", "O", "O", "O", "Nb", "Nb", "Nb", "Nb", "Nb", "Nb", "Nb", "Nb", "Nb", "Nb", "Nb", "K", "K", "K", "K", "K", "K", "K", "K", "K", "K", "K", "O", "O", "O", "O", "O", "O", "O", "O", "O", "O", "O", "O", "O", "O", "O", "O", "O", "O", "O", "O", "O", "O", "O", "O", "O", "O", "O", "O", "O", "O", "O", "O", "O", "O", "O", "O", "O", "O", "O", "Sn", "Sn", "Sn", "Sn", "Sn", "Sn", "Sn", "Sn", "Sn", "Sn", "Sn", "Sn", "Sn", "Sr", "Sr", "Sr", "Ca", "Ca", "Ca", "Sr", "Sr", "Sr", "Sr", "Ca", "Ca", "Ca"], "cell": [[5.541, 0.0, 0.0], [0.0, 5.541, 0.0], [0.0, 0.0, 48.666881]], "positions": [[1.383275, 1.387218, 48.665918], [1.383275, 1.387218, 8.053655], [1.383275, 1.387218, 16.108273], [4.153775, 1.383282, 8.055581], [4.153775, 1.383282, 16.110199], [1.387225, 4.157718, 48.665918], [1.387225, 4.157718, 8.053655], [1.387225, 4.157718, 16.108273], [4.157725, 4.153782, 8.055581], [4.157725, 4.153782, 16.110199], [0.001009, 0.000218, 2.013654], [0.001009, 0.000218, 10.068272], [0.001009, 0.000218, 18.12289], [2.769491, 2.770718, 2.013654], [2.769491, 2.770718, 10.068272], [2.769491, 2.770718, 18.12289], [1.383275, 1.387218, 4.028272], [1.383275, 1.387218, 12.08289], [1.383275, 1.387218, 20.137508], [4.153775, 1.383282, 4.026346], [4.153775, 1.383282, 12.080964], [4.153775, 1.383282, 20.135582], [1.387225, 4.157718, 4.028272], [1.387225, 4.157718, 12.08289], [1.387225, 4.157718, 20.137508], [4.157725, 4.153782, 4.026346], [4.157725, 4.153782, 12.080964], [4.157725, 4.153782, 20.135582], [5.539991, 5.540782, 6.040963], [5.539991, 5.540782, 14.095581], [2.771509, 2.770282, 6.040963], [2.771509, 2.770282, 14.095581], [2.771509, 2.770282, 22.150199], [-0.0, 0.0, 0.0], [-0.0, 0.0, 8.054618], [-0.0, 0.0, 16.109236], [2.7705, 2.7705, 8.054618], [2.7705, 2.7705, 16.109236], [-0.0, 0.0, 4.027309], [-0.0, 0.0, 12.081927], [-0.0, 0.0, 20.136545], [2.7705, 2.7705, 4.027309], [2.7705, 2.7705, 12.081927], [2.7705, 2.7705, 20.136545], [2.770482, 5.2e-05, 2.013654], [2.770482, 5.2e-05, 10.068272], [2.770482, 5.2e-05, 18.12289], [1.8e-05, 2.770552, 2.013654], [1.8e-05, 2.770552, 10.068272], [1.8e-05, 2.770552, 18.12289], [2.770518, 5.540948, 6.040963], [2.770518, 5.540948, 14.095581], [5.540982, 2.770448, 6.040963], [5.540982, 2.770448, 14.095581], [5.540982, 2.770448, 22.150199], [1.088717, 1.67917, 23.784061], [1.088717, 1.67917, 31.94304], [1.088717, 1.67917, 40.102019], [3.872427, 1.106999, 24.436923], [3.872427, 1.106999, 32.595902], [3.872427, 1.106999, 40.754881], [3.872427, 1.106999, 0.246979], [1.668573, 4.434001, 23.942965], [1.668573, 4.434001, 32.101944], [1.668573, 4.434001, 40.260923], [4.452283, 3.86183, 24.595827], [4.452283, 3.86183, 32.754806], [4.452283, 3.86183, 40.913785], [4.452283, 3.86183, 0.405883], [0.356961, 0.229489, 26.229689], [0.356961, 0.229489, 34.388668], [0.356961, 0.229489, 42.547647], [2.29838, 2.774, 26.229689], [2.29838, 2.774, 34.388668], [2.29838, 2.774, 42.547647], [1.088717, 1.67917, 28.675316], [1.088717, 1.67917, 36.834295], [1.088717, 1.67917, 44.993274], [3.872427, 1.106999, 28.022454], [3.872427, 1.106999, 36.181433], [3.872427, 1.106999, 44.340412], [1.668573, 4.434001, 28.516412], [1.668573, 4.434001, 36.675391], [1.668573, 4.434001, 44.83437], [4.452283, 3.86183, 27.863551], [4.452283, 3.86183, 36.02253], [4.452283, 3.86183, 44.181509], [5.184039, 5.311511, 22.150199], [5.184039, 5.311511, 30.309178], [5.184039, 5.311511, 38.468157], [5.184039, 5.311511, 46.627136], [3.24262, 2.767, 30.309178], [3.24262, 2.767, 38.468157], [3.24262, 2.767, 46.627136], [-0.0, -0.0, 24.189944], [-0.0, -0.0, 32.348923], [-0.0, -0.0, 40.507902], [2.7705, 2.7705, 24.189944], [2.7705, 2.7705, 32.348923], [2.7705, 2.7705, 40.507902], [2.7705, 2.7705, 0.0], [-0.0, -0.0, 28.269433], [-0.0, -0.0, 36.428412], [-0.0, -0.0, 44.587391], [2.7705, 2.7705, 28.269433], [2.7705, 2.7705, 36.428412], [2.7705, 2.7705, 44.587391], [2.812123, 5.346952, 26.229689], [2.812123, 5.346952, 34.388668], [2.812123, 5.346952, 42.547647], [5.516823, 2.563885, 26.229689], [5.516823, 2.563885, 34.388668], [5.516823, 2.563885, 42.547647], [2.728877, 0.194048, 22.150199], [2.728877, 0.194048, 30.309178], [2.728877, 0.194048, 38.468157], [2.728877, 0.194048, 46.627136], [0.024177, 2.977115, 30.309178], [0.024177, 2.977115, 38.468157], [0.024177, 2.977115, 46.627136]]}, "structure_after_relaxing_A": {"symbols": ["O", "O", "O", "O", "O", "O", "O", "O", "O", "O", "O", "O", "O", "O", "O", "O", "O", "O", "O", "O", "O", "O", "O", "O", "O", "O", "O", "O", "O", "O", "O", "O", "O", "Nb", "Nb", "Nb", "Nb", "Nb", "Nb", "Nb", "Nb", "Nb", "Nb", "Nb", "K", "K", "K", "K", "K", "K", "K", "K", "K", "K", "K", "O", "O", "O", "O", "O", "O", "O", "O", "O", "O", "O", "O", "O", "O", "O", "O", "O", "O", "O", "O", "O", "O", "O", "O", "O", "O", "O", "O", "O", "O", "O", "O", "O", "O", "O", "O", "O", "O", "O", "Sn", "Sn", "Sn", "Sn", "Sn", "Sn", "Sn", "Sn", "Sn", "Sn", "Sn", "Sn", "Sn", "Sr", "Sr", "Sr", "Ca", "Ca", "Ca", "Sr", "Sr", "Sr", "Sr", "Ca", "Ca", "Ca"], "cell": [[5.541, 0.0, 0.0], [0.0, 5.541, 0.0], [0.0, 0.0, 48.666881]], "positions": [[1.165305, 1.567758, 48.321945], [1.383275, 1.387218, 8.053655], [1.362258, 1.389937, 16.088316], [4.153775, 1.383282, 8.055581], [4.121187, 1.364226, 16.110559], [1.545508, 4.3684, 48.462429], [1.387225, 4.157718, 8.053655], [1.350055, 4.135355, 16.095359], [4.157725, 4.153782, 8.055581], [4.134376, 4.158699, 16.120438], [0.09184, 0.035658, 1.986286], [0.001009, 0.000218, 10.068272], [0.026729, 0.014708, 18.112491], [2.690425, 2.748047, 2.05928], [2.769491, 2.770718, 10.068272], [2.723863, 2.759389, 18.10839], [1.361509, 1.387134, 4.076562], [1.383275, 1.387218, 12.08289], [1.430682, 1.331574, 20.217916], [4.14018, 1.368299, 4.018445], [4.153775, 1.383282, 12.080964], [4.140392, 1.377823, 20.082964], [1.353446, 4.140656, 4.057063], [1.387225, 4.157718, 12.08289], [1.372823, 4.151048, 20.168389], [4.134057, 4.172658, 4.000187], [4.157725, 4.153782, 12.080964], [4.132718, 4.173295, 20.048823], [5.526457, 5.53539, 6.043828], [5.539991, 5.540782, 14.095581], [2.78095, 2.773082, 6.050181], [2.771509, 2.770282, 14.095581], [2.890763, 2.795187, 22.078253], [-0.031268, 0.004532, 0.021153], [0.0, 0.0, 8.054618], [0.041974, 0.029104, 16.098938], [2.7705, 2.7705, 8.054618], [2.807622, 2.797837, 16.10278], [0.062439, -0.007278, 4.058009], [0.0, 0.0, 12.081927], [-0.022207, 0.057801, 20.124117], [2.824494, 2.758995, 4.00402], [2.7705, 2.7705, 12.081927], [2.766241, 2.838144, 20.126525], [2.792698, -0.028192, 2.039469], [2.770482, 5.2e-05, 10.068272], [2.771309, 0.022482, 18.091717], [0.012697, 2.755154, 2.039932], [1.8e-05, 2.770552, 10.068272], [-0.000607, 2.793675, 18.104152], [2.784457, 5.537385, 6.047833], [2.770518, 5.540948, 14.095581], [5.550954, 2.767974, 6.049526], [5.540982, 2.770448, 14.095581], [5.53805, 2.813542, 22.153527], [1.148761, 1.604897, 24.018587], [1.088717, 1.67917, 31.94304], [1.086047, 1.68403, 40.100448], [3.883033, 1.07144, 24.277496], [3.872427, 1.106999, 32.595902], [3.867221, 1.107691, 40.744189], [3.986459, 1.171431, 0.013423], [1.714705, 4.440106, 24.027632], [1.668573, 4.434001, 32.101944], [1.667148, 4.438138, 40.269875], [4.439596, 3.856216, 24.57163], [4.452283, 3.86183, 32.754806], [4.449706, 3.866482, 40.917104], [4.39448, 3.976402, 0.068002], [0.29944, 0.202222, 26.257834], [0.356961, 0.229489, 34.388668], [0.338254, 0.244177, 42.541451], [2.37163, 2.750596, 26.260078], [2.29838, 2.774, 34.388668], [2.305278, 2.760758, 42.539378], [1.095644, 1.679498, 28.667458], [1.088717, 1.67917, 36.834295], [1.056593, 1.703113, 44.982641], [3.864063, 1.081352, 28.07051], [3.872427, 1.106999, 36.181433], [3.846171, 1.089946, 44.383531], [1.687639, 4.436338, 28.504439], [1.668573, 4.434001, 36.675391], [1.677633, 4.458527, 44.779147], [4.487077, 3.832923, 27.894191], [4.452283, 3.86183, 36.02253], [4.451303, 3.855166, 44.206236], [5.383484, 5.488422, 22.08079], [5.192583, 5.304418, 30.319727], [5.184039, 5.311511, 38.468157], [5.28016, 5.360417, 46.631804], [3.24593, 2.770668, 30.322586], [3.24262, 2.767, 38.468157], [3.159152, 2.810001, 46.603856], [0.026704, -0.037063, 24.214926], [0.0, 0.0, 32.348923], [-0.003707, 0.005488, 40.502486], [2.768321, 2.746823, 24.220951], [2.7705, 2.7705, 32.348923], [2.771047, 2.772995, 40.501248], [2.769712, 2.785256, -0.011897], [0.003182, -0.008064, 28.288991], [0.0, 0.0, 36.428412], [-0.00125, 0.005403, 44.575949], [2.79423, 2.769791, 28.290163], [2.7705, 2.7705, 36.428412], [2.748781, 2.767616, 44.574306], [2.818203, 5.38172, 26.223026], [2.812123, 5.346952, 34.388668], [2.809371, 5.35392, 42.543804], [5.581596, 2.568714, 26.231783], [5.516823, 2.563885, 34.388668], [5.521103, 2.579731, 42.548765], [2.746167, 0.095286, 22.164279], [2.731897, 0.191119, 30.312595], [2.728877, 0.194048, 38.468157], [2.73758, 0.137575, 46.62511], [0.027766, 2.971537, 30.303526], [0.024177, 2.977115, 38.468157], [-0.029318, 2.950238, 46.65899]]}}, "run_times": ["r²SCAN relaxation of a strained layer in the DFT code, 4 runs (20 atoms): 20 to 37 s each on 16 vCPUs (AMD EPYC).", "r²SCAN bands and permittivity of a strained layer in the DFT code, 2 runs (20 atoms): 46 to 151 s each on 16 vCPUs (AMD EPYC, Intel Xeon).", "r²SCAN, HSE06, dielectric-dependent hybrid and spin–orbit levels of a strained layer in the DFT code, 2 runs (20 atoms): 73 to 171 s each on 16 vCPUs (AMD EPYC, Intel Xeon).", "r²SCAN relaxation of the superlattice (120 atoms): 260 s on 16 vCPUs (Intel Xeon)."]}